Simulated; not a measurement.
{"formula": "Rb2Mn(SeO4)2·6H2O", "space_group": "P2_1/c", "property": "band gap", "method": {"name": "HSE06, without phonons or spin–orbit coupling", "program": "dft"}, "notes": ["The least direct gap is taken within one spin.", "Excitations within a partly filled d shell can absorb light far below this gap.", "Coordinates of k are in the reciprocal axes of the conventional cell.", "The remaining notes are on the crystal's structure and ground state.", "r²SCAN+U can choose the wrong magnetic order, or give one to a crystal that really has none."], "caution": "The crystal's structure or ground state is in some doubt; see the notes after the results.", "structure": {"cell": {"a": 6.392, "b": 12.702, "c": 9.399, "beta": 104.88}, "sites": [["Rb", "4e", 0.3427, 0.156, 0.6361], ["Mn", "2a", 0, 0, 0], ["H", "4e", 0.0082, 0.6884, 0.6518], ["H", "4e", 0.0749, 0.5996, 0.7718], ["H", "4e", 0.0994, 0.1265, 0.2492], ["H", "4e", 0.3203, 0.0908, 0.2167], ["H", "4e", 0.3347, 0.643, 0.5244], ["H", "4e", 0.345, 0.5615, 0.4014], ["Se", "4e", 0.2713, 0.6357, 0.093], ["O", "4e", 0.0217, 0.1151, 0.826], ["O", "4e", 0.0397, 0.678, 0.12], ["O", "4e", 0.1706, 0.1126, 0.1704], ["O", "4e", 0.2293, 0.5661, 0.9411], ["O", "4e", 0.3017, 0.5695, 0.4938], ["O", "4e", 0.3997, 0.5605, 0.2315], ["O", "4e", 0.4294, 0.7368, 0.0847]], "relaxed_in": "r²SCAN+U (U = 1.7 eV on Mn)", "starting_structure": "a measured one from the Crystallography Open Database"}, "values": {"band_gap_eV": 4.2, "gap_type": "indirect", "valence_top_at": "zone-boundary point k = (0.5, 0, 0)", "conduction_bottom_at": "Γ", "least_direct_gap_eV": 4.23, "least_direct_gap_at": "Γ", "sizes_of_the_largest_moments_within_atomic_spheres_μB": {"Mn": 4.28}}, "ground_state": {"method": "r²SCAN+U", "program": "dft", "energy_above_hull_meV_per_atom": 0, "band_gap_eV": 3.01, "magnetic_order": "ferromagnetic", "kind_of_order_is_decided_in_this_method": false}, "notes_on_the_results": {"notes": ["Both edges belong to the majority spin.", "The remaining notes are on the crystal's structure and ground state.", "The magnetic order is undecided, since the lowest states are too close to rank with confidence."], "on_the_method": {"known_error": "We have no test on such salts of divalent manganese, and in our tests on ten ionic halides without moments, to which it gave 4 to 6 eV, HSE06 was 1.1 to 2.6 eV narrower than the measured band gap."}}, "run_times": {"this_property": ["HSE06 single point with band energies (62 atoms, 8 k-points, bands at 4 k-points, spin-polarised): 66 s on 32 vCPUs (AMD EPYC)."]}}